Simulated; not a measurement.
{"title": "Diffusion of Ag through V₂AlC, by Al vacancies", "series": ["Ag in conducting carbides, on a metal's site", "Guests in V₂AlC, on the Al site"], "method": "Plane-wave PAW DFT in our DFT code, in a neutral periodic cell of the ideal crystal, of fixed size, at 0 K, with no zero-point energy or spin–orbit coupling. The learned potential PET-OMat-S 1.0 proposed starting structures, and gives none of the values. r²SCAN relaxed them with quicker settings: a 2×2×2 k-mesh, a smearing of 0.2 eV, coarser grids, larger cores for a host's late metals, and plane waves that fade out around 390 eV. r²SCAN's energies are single points at those structures, on a 6×6×5 mesh (interpolated from a coarser one) with that cutoff at 450 eV and a search for lower electronic and magnetic states, and are extrapolated from a smearing of 0.1 eV to none. PBEsol, RPBE and optB86b-vdW gave single points on the coarse mesh, with spin only where r²SCAN has moments and with those structures stretched to each one's own lattice, and take r²SCAN's correction for the mesh. HSE06 did likewise at r²SCAN's lattice, for r²SCAN's lowest form and highest saddle alone, though a hybrid on so coarse a mesh is unreliable in a conductor.", "search": "The potential found 8 forms and tried 35 paths between them. r²SCAN then made 8 relaxations, screened the saddles that could matter by single points, and made 4 climbing-image elastic bands, from bent starts. No saddle's vibrations were calculated. The search allows one vacancy, within 5.7 Å of the guest, and at most one host atom on a wrong site, so it leaves out clusters of vacancies. This is diffusion through the perfect lattice, while in a real film grain boundaries are often much faster.", "definitions": "The migration barrier is the highest saddle of the lowest path found on which the guest can travel without end, over the defect's lowest form. The pair has to travel as a whole, so the vacancy must also get round the guest, or leave it and come back. A binding energy is positive where the two attract. The activation energies are the highest saddle over the lone guest on its site, with and without the cost of making the vacancy, and hold at low temperature while few guests are paired. But where a vacancy costs less than the binding energy, most guests on these sites are paired in equilibrium, so the one with equilibrium vacancies counts from the pair, and equals the migration barrier. Clusters aren't allowed for. A guest that prefers another sort of site has to pay that difference too. A removed host atom joins its own pure element (body-centred cubic V; face-centred cubic Al; diamond), so energies for different sites aren't for one equilibrium. A relaxation volume is by how much the defect would swell the crystal at a fixed shape (which the bulk modulus also assumes), and directions are on the conventional cell's three axes.", "known_errors": "Against measurements, the main method's activation energies with equilibrium vacancies, taken at a pure element's chemical potential or midway between the two and not at these records' narrower limits, were 51% off on average (2.25 eV, and at worst 101% too high, for Mo in MoSi₂) for 10 cases in TiC, ZrC, NbC, NiAl, MoSi₂, TiSi₂, CoSi₂ and TiN, and 9 were too high. That misses our mark for the values. The other functionals erred alike. The cell's size and the search's limits explain a part. The rest, which wasn't tested, is probably that real samples are off stoichiometry, and diffuse by clusters of defects or along boundaries. So diffusion in a real film may be many decades faster. The barrier wasn't checked apart from the other terms. In tests, a final mesh 1.6 times as dense moved 9 barriers by 0.01 eV on average (0.4% of their size, and 0.03 eV at most), and 21 vacancies' formation energies by 0.03 eV on average (1.4% of their size, and 0.13 eV at most). Cells of twice the size moved 14 barriers by 0.09 eV on average (3.0% of their size, and 0.39 eV at most), and 12 vacancies' formation energies by 0.07 eV on average (2.3% of their size, and 0.29 eV at most). VASP in our DFT code's place moved 7 barriers by 0.01 eV on average (0.3% of their size, and 0.02 eV at most), and 4 vacancies' formation energies by 0.01 eV on average (0.3% of their size, and 0.02 eV at most). The search can miss a lower path or form. Of 53 routes that a test searched again, twice as hard and with other potentials, 4 ended with a saddle or a resting form over 0.1 eV lower, and 2 with one that much higher, by up to 23% of the barrier. Binding energies are less sure in proportion. The denser mesh moved 7 of them by 0.03 eV on average (9% of their size, and 0.06 eV at most), and the larger cells moved 10 by 0.04 eV (10%, and 0.14 eV at most).", "host": {"name": "V₂AlC", "structure": "layered MAX phase", "space_group": "P6_3/mmc (194)", "r²SCAN lattice constants, Å": [2.886, 2.886, 13.119], "r²SCAN bulk modulus, GPa": 185, "supercell": "128 sites, at least 11.54 Å from their images", "formation energy, eV per atom": {"r²SCAN": -0.62, "PBEsol": -0.58, "RPBE": -0.56, "optB86b-vdW": -0.57}}, "values": {"migration barrier, eV": {"r²SCAN": 0.82, "PBEsol": 0.77, "RPBE": 0.72, "optB86b-vdW": 0.74, "HSE06": 0.78}, "vacancy's formation energy, eV": {"against pure Al": {"r²SCAN": 2.98, "PBEsol": 2.94, "RPBE": 2.66, "optB86b-vdW": 2.86}}, "activation energy with equilibrium vacancies, eV": {"against pure Al": {"r²SCAN": 3.89, "PBEsol": 3.79, "RPBE": 3.45, "optB86b-vdW": 3.67}}, "binding energy of the lowest pair, eV": {"r²SCAN": -0.09, "PBEsol": -0.07, "RPBE": -0.07, "optB86b-vdW": -0.07}, "activation energy at a fixed concentration of vacancies, eV": {"r²SCAN": 0.91, "PBEsol": 0.84, "RPBE": 0.79, "optB86b-vdW": 0.81}, "r²SCAN binding energy of a pair 5.0 Å apart, eV": -0.09, "the path's highest hop that moves the guest": {"in which": "the guest moves 2.8 Å", "its top over the lowest pair, eV": {"r²SCAN": 0.74, "PBEsol": 0.76, "RPBE": 0.66, "optB86b-vdW": 0.71}}, "directions": "That barrier is for travel within the (0 0 1) plane or any equivalent. No way in all three dimensions was established. A vacancy that goes further than 5.7 Å from the guest wasn't tried, and might open more directions at that barrier.", "agreement": "r²SCAN, PBEsol, RPBE and optB86b-vdW put the migration barrier from 0.72 to 0.82 eV, a spread of 12% of r²SCAN's value."}, "rates": {"about": "Each is log₁₀ of a rate in s⁻¹, as ν exp(−E/kT) with that functional's energy. ν is 4.4 THz, the frequency in a sine-shaped well of the limiting hop's r²SCAN height, length and mass. That leaves out the entropy and the number of equivalent hops, which can add two or more decades, and an error of 0.1 eV is 0.75 decades at 400 °C.", "one pair's passages over the highest saddle": {"100 °C": {"r²SCAN": 1.6, "PBEsol": 2.2, "RPBE": 2.9, "optB86b-vdW": 2.7}, "400 °C": {"r²SCAN": 6.5, "PBEsol": 6.9, "RPBE": 7.3, "optB86b-vdW": 7.1}, "800 °C": {"r²SCAN": 8.8, "PBEsol": 9.0, "RPBE": 9.3, "optB86b-vdW": 9.2}}}, "the lowest form, in r²SCAN": {"form": "The guest is on a site of Al, 0.01 Å from its centre. Empty site: Al (5.0 Å from the guest).", "guest's nearest atoms' distances, Å": {"V": [2.76, 2.76, 2.77, 2.77, 2.77, 2.77], "Al": [2.83, 2.84, 2.86, 2.86, 2.88, 2.89]}, "guest's moment, μB": 0.0, "relaxation volume, Å³": 3.0, "atoms around the guest (x y z from it, Å)": "V 1.45 0.83 -2.20; V 1.45 0.83 2.20; V -1.46 0.83 -2.20; V -1.46 0.83 2.20; V -0.01 -1.69 -2.20; V -0.01 -1.69 2.20; Al -1.42 2.45 0.00; Al 1.41 -2.46 0.00; Al -2.86 0.00 0.00; Al -1.42 -2.48 0.00; Al 1.49 2.47 0.00; Al 2.89 0.05 0.00"}, "the highest saddle, in r²SCAN": {"on a hop in which": "an atom of Al moves 2.74 Å", "that atom's nearest atoms' distances, Å": {"Al": [2.5], "V": [2.54, 2.54, 2.92, 2.92, 2.93, 2.93], "Ag": [2.68]}, "guest's nearest atoms' distances, Å": {"Al": [2.68, 2.79, 2.79, 2.89, 2.89], "V": [2.78, 2.78, 2.79, 2.79, 2.79, 2.79]}, "guest's moment, μB": 0.0, "relaxation volume, Å³": 4.8, "atoms around the guest (x y z from it, Å)": "Al 2.32 1.34 0.00; V 1.37 0.79 2.29; V 1.37 0.79 -2.29; V -1.51 0.80 2.21; V -1.51 0.80 -2.21; V -0.06 -1.71 2.21; V -0.06 -1.71 -2.21; Al -1.39 2.42 0.00; Al 1.40 -2.42 0.00; Al -2.89 -0.03 0.00; Al -1.47 -2.49 0.00"}, "path": {"about": "Energies here are r²SCAN's with the quicker settings, over form A, which is the lowest with the final ones. These hops can be repeated without end, and each round advances the guest by 2.5 Å along [1 2 0] on average.", "forms": {"A": {"energy, eV": 0.0, "form": "The guest is on a site of Al, 0.01 Å from its centre. Empty site: Al (5.0 Å from the guest)."}, "B": {"energy, eV": 0.01, "form": "The guest is on a site of Al, 0.04 Å from its centre. Empty site: Al (2.8 Å from the guest)."}}, "hops": [{"from": "B", "to": "B", "in which": "an atom of Al moves 2.74 Å", "top, eV": 0.81}, {"from": "B", "to": "B", "in which": "the guest moves 2.8 Å", "top, eV": 0.74}, {"from": "B", "to": "B", "in which": "an atom of Al moves 2.65 Å", "top, eV": 0.64}]}, "run_times": ["r²SCAN relaxation of the perfect supercell, in our DFT code (128 atoms): 65 s on 16 vCPUs (AMD EPYC).", "r²SCAN single points at the full cutoff, on the fine mesh with a search for lower electronic states, and on the coarse mesh, in our DFT code, 9 runs (127 to 128 atoms): 702 to 2,114 s each on 16 vCPUs (AMD EPYC, Intel Xeon).", "single points in PBEsol, RPBE, optB86b-vdW, in our DFT code, 4 runs (127 to 128 atoms): 137 to 1,342 s each on 8 vCPUs (AMD EPYC).", "relaxations of a reference crystal or molecule in each functional, in our DFT code, 10 runs (1 to 8 atoms): 5 to 43 s each on 8 vCPUs (AMD EPYC, Intel Xeon).", "a search for forms and paths with the learned potential PET-OMat-S 1.0, which only proposes structures (127 atoms): 287 s on 8 vCPUs (Intel Xeon).", "a stretch of the search for the lowest path, which is many r²SCAN relaxations and elastic bands, in our DFT code (127 atoms): 2,025 s on 16 vCPUs (Intel Xeon).", "single points in HSE06, in our DFT code (127 atoms): 54 s on one H100.", "a search for single sites' forms with the learned potential PET-OMat-S 1.0, which only proposes structures, 2 runs (127 to 128 atoms): 93 to 288 s each on 4 vCPUs (AMD EPYC).", "r²SCAN relaxations of one site, in our DFT code, 2 runs (127 to 128 atoms): 174 to 590 s each on 8 vCPUs (AMD EPYC, Intel Xeon)."]}